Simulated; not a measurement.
{"formula": "FeCo2", "space_group": "P4/mmm", "property": "magnetocrystalline anisotropy and orbital moments", "method": {"name": "r²SCAN with spin–orbit coupling, in the projected form, by second variation, summed by tetrahedra", "program": "dft", "known_error": "On 20 ferromagnetic metals in our tests, given their measured structures and orders, it had the measured easy direction for 16 and the anisotropy constant within a factor of two for 10, but another order can reverse its sign. r²SCAN has no unique form for spins that can tilt. On 60 random magnets with small cells, in the DFT code but with smearing, older PAW data and coarser k-meshes, the spin–orbit part in its multicollinear form, which we trust less, differed from the projected form's by a median of 21%, and had the other sign for 6. In the projected form, second variation came within 10% of self-consistent runs for 56 of the 58 of those that had both."}, "notes": ["The anisotropy is for 0 K, and includes the dipolar energy. We haven't tested the orbital moments against measurements.", "An element's sites are numbered as they come in the structure.", "The remaining notes are on the crystal's structure and ground state.", "r²SCAN puts the magnetic metals Cr, Fe and Co too low in energy beside many of their compounds, so one that has been made can seem unstable, most of all where that element is among its competing phases.", "r²SCAN can give a metal moments that are too large, or that the real one lacks, and can choose the wrong order."], "values": {"anisotropy_constant_MJ_per_m3": -0.53, "anisotropy_energy_meV_per_magnetic_atom": -0.037, "easy_plane_at_right_angles_to": "c", "direction_is_clear_of_the_k_point_error": true, "field_that_turns_it_out_of_the_plane_T": 0.58, "spin_magnetisation_T": 2.29, "orbital_moments_μB": {"spins along c": {"Fe": 0.053, "Co1": 0.087, "Co2": 0.062, "Co3": 0.062}, "spins along a": {"Fe": 0.054, "Co1": 0.086, "Co2": 0.064, "Co3": 0.067}}}, "structure": {"cell": {"a": 2.822, "c": 8.485}, "sites": [["Fe", "2g", 0, 0, 0.332], ["Co", "1a", 0, 0, 0], ["Co", "1d", 0.5, 0.5, 0.5], ["Co", "2h", 0.5, 0.5, 0.1662]], "relaxed_in": "r²SCAN", "starting_structure": "a calculated one from the Alexandria database"}, "ground_state": {"method": "r²SCAN", "program": "dft", "energy_above_hull_meV_per_atom": 11, "magnetic_order": "ferromagnetic"}, "notes_on_the_results": {"notes": ["Spin–orbit coupling is added to the collinear state by second variation. In r²SCAN the spin moments within atomic spheres are Fe 3.02, Co1 2.03, Co2 1.92, Co3 1.99 μB. The magnetic atoms are taken to be those of Fe, Co1, Co2 and Co3.", "The spins lie in the plane at right angles to c. Along c they cost 0.0374 meV per magnetic atom more, so K = −0.53 MJ/m³, to within about 0.04 from the k-points and how they are summed.", "In meV per magnetic atom, the energy along a less that along c is made of −0.0399 from spin–orbit coupling in second variation with smearing, +0.0042 from removing the smearing and −0.0017 from the dipolar fields between the atoms (without a sample's shape). Half the change in each element's spin–orbit energy is Fe −0.0086, Co −0.0310. That splits what two elements cause together equally between them, and would add up to the first part if second order were exact.", "Orbital moments are means over a site's atoms, projected on orthogonalised (Löwdin) atomic orbitals, in second variation, and positive where parallel to the atom's spin.", "As a magnet it has no easy axis, and so no magnetic hardness.", "The dipolar part is summed over the spin density of the run without spin–orbit coupling. It leaves out each atom's field on itself, taking an atom to be all the points that lie nearest to it. With touching spheres as the atoms, it would be −0.0016 meV per magnetic atom, in place of −0.0017.", "In its projected form, r²SCAN sees the spin density only along the direction that is being tested, so a tilt of the spins away from that direction has no exchange field.", "The finest k-mesh has 6,760 points. The directions' energies are summed on it by tetrahedra, which have no smearing but converge more slowly with the k-mesh. The density, the spin and orbital moments and the elements' shares have a Gaussian smearing of 0.1 eV. The PAW data and the cutoff, of 561 eV, are the defaults of the DFT code."]}, "run_times": {"this_property": ["r²SCAN single point (6 atoms, 845 k-points, spin-polarised): 22 s on 4 vCPUs (Intel Xeon).", "NumPy and SciPy, dipolar sum over the spin density: 4 s on 4 vCPUs (Intel Xeon).", "r²SCAN single point with force-theorem magnetic anisotropy, continued from the converged state (6 atoms, 845 k-points, 6,760-point k-mesh for the non-self-consistent bands, spin-polarised): 4.5 min on 4 vCPUs (Intel Xeon).", "Together these used 20 vCPU-minutes."]}}